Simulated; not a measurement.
{"formula": "ScZrGa", "space_group": "I4mm", "property": "relaxed structure and formation energy", "method": {"name": "r²SCAN", "program": "dft", "known_error": "On alloys and other crystals with few anions or none in our tests, it missed measured formation enthalpies by 0.05 eV per atom and volumes by 1.5% on average. Its competing phases and elements may have used any of our builds. Put on one zero, their energies agreed within 0.13 meV per atom in nine of ten, but about one magnetic run in fifty ended in another state."}, "notes": ["The hull is built from a list of measured and predicted phases of these elements, in the same method. Most of those were relaxed by a learned potential and then loosely by DFT, which in a few left the potential's cell as it was.", "In our tests the cohesive energies of 22 transition metals missed by 0.4 eV per atom on average, and a compound carries its elements' errors in proportion.", "The states at the Fermi level are averaged over about 0.1 eV.", "The formation energy is relative to hcp Sc (ferromagnetic in r²SCAN, unlike the real metal; the moments lower that metal by about 40 meV per Sc atom), ω-Zr (lower in r²SCAN than its usual form) and α-Ga.", "Our list of phases has no other structure of this formula, so none was compared."], "structure": {"cell": {"a": 3.23, "c": 11.816}, "sites": [["Sc", "2a", 0, 0, 0], ["Zr", "2a", 0, 0, 0.3127], ["Ga", "2a", 0, 0, 0.6558]], "relaxed_in": "r²SCAN", "before_relaxation": {"source": "a calculated one from the Alexandria database", "space_group": "I4mm", "cell": {"a": 3.218, "c": 11.985}, "sites": [["Sc", "2a", 0, 0, 0], ["Zr", "2a", 0, 0, 0.3139], ["Ga", "2a", 0, 0, 0.6568]]}}, "values": {"formation_energy_eV_per_atom": -0.417, "energy_above_hull_meV_per_atom": 120, "cohesive_energy_eV_per_atom": 4.6, "band_gap_eV": 0.0, "states_at_fermi_level_per_eV_per_atom": 0.64, "unenhanced_sommerfeld_coefficient_mJ_per_K2_per_mol_of_atoms": 1.51, "density_g_per_cm3": 5.55, "volume_Å3_per_atom": 20.54, "magnetic_order": "none", "dimensions_of_bonding": 3, "is_polar": true, "nearest_neighbours_Å": {"Sc–Ga": 2.93, "Zr–Ga": 2.94}, "neighbours": {"Sc": "4 Ga at 2.93 Å, 5 Zr (4 at 3.18 and 1 at 3.70 Å) and 4 Sc at 3.23 Å", "Zr": "4 Ga at 2.94 Å, 5 Sc (4 at 3.18 and 1 at 3.70 Å) and 4 Zr at 3.23 Å", "Ga": "4 Sc at 2.93 Å, 4 Zr at 2.94 Å and 4 Ga at 3.23 Å [cuboctahedron]"}, "lowest_mixture_of_other_formulas": [{"formula": "Sc2Ga", "space_group": "P6_3/mmc", "share_of_atoms": 0.5, "formation_energy_eV_per_atom": -0.543, "structure_is_by_analogy": true}, {"formula": "Zr2Ga", "space_group": "I4/mcm", "share_of_atoms": 0.5, "formation_energy_eV_per_atom": -0.53, "structure_is_from": "the Materials Project"}], "energy_above_that_mixture_meV_per_atom": 120}, "notes_on_the_results": {"notes": ["DFT reaches this structure both by itself and after a learned potential has taken the relaxation's first steps. No distortion of lower symmetry was looked for, except any that an order of spins or orbitals brings, so the crystal may be unstable against one.", "No lower state came from starting with parallel or opposed spins."]}, "run_times": {"relaxation_and_ground_state": ["The learned potential PET-MAD, first guess at the structure, which DFT may not use (3 atoms): 9 s on 4 vCPUs (AMD EPYC).", "r²SCAN single point, 10 runs: from 5 s (3 atoms, 576 k-points, light settings) to 22 s (6 atoms, 288 k-points, spin-polarised, light settings) on 4 vCPUs (Intel Xeon), summing to 1.8 min.", "r²SCAN relaxation, 3 runs (3 atoms): from 8 s (576 k-points, 2 steps) to 14 s (576 k-points, 7 steps) on 4 vCPUs (Intel Xeon), summing to 30 s.", "r²SCAN relaxation (3 atoms, 3,200 k-points, 7 steps): 13 s on 16 vCPUs (Intel Xeon).", "r²SCAN single point with band energies (3 atoms, 800 k-points, bands at 278 k-points): 14 s on 4 vCPUs (Intel Xeon).", "Together these used 14 vCPU-minutes."]}}